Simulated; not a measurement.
{"series": "Grain boundaries in Ag (fcc): the misorientation of the (111) twin, on other planes through [1-10]", "what_changes": "the plane's inclination to (111)", "about": "These values are gathered from the members' own records, and the series may have further members that aren't given here. A pair of members is compared in the methods that have both. The methods disagree on it if two put it in opposite orders, each by more than any stated margin, and it's otherwise too close to tell if one is within that margin. Signs are counted likewise. A percentage is null where the mean size is within the margin. Agreement between methods doesn't show that they're right.", "quantities": [{"quantity": "the boundary's energy, in J/m²", "methods_and_checks": ["DFT at 0 K in the DFT code, on the lowest form that a search with potentials found, but for any that was set aside. r²SCAN relaxed it, and PBEsol and RPBE are single points, scaled to their own bulk volumes. The parted faces keep the boundary's repeat, with no larger reconstruction, and may keep part of the boundary. This sort missed its lab check, of clean boundaries in metals. The median of three of our higher-energy boundaries stood for a polycrystal. The energies were measured hot, and ours are at 0 K. Works of separation are unchecked."], "members": [{"member": "0.0°, Σ3 (111)[1-10] symmetric tilt boundary", "r²SCAN": 0.007, "PBEsol": 0.009, "RPBE": 0.005}, {"member": "25.2°, Σ3 (441)/(225)[1-10] asymmetric tilt boundary", "r²SCAN": 0.212, "PBEsol": 0.252, "RPBE": 0.17}, {"member": "29.5°, Σ3 (771)/(113)[1-10] asymmetric tilt boundary", "r²SCAN": 0.242, "PBEsol": 0.288, "RPBE": 0.193}, {"member": "35.3°, Σ3 (110)/(114)[1-10] asymmetric tilt boundary", "r²SCAN": 0.278, "PBEsol": 0.329, "RPBE": 0.222}, {"member": "43.3°, Σ3 (55-1)/(117)[1-10] asymmetric tilt boundary", "note": "Few or none of the search's random starts led straight to this form, so a lower one may well exist.", "r²SCAN": 0.319, "PBEsol": 0.377, "RPBE": 0.255}, {"member": "54.7°, Σ3 (22-1)/(001)[1-10] asymmetric tilt boundary", "r²SCAN": 0.368, "PBEsol": 0.441, "RPBE": 0.291}, {"member": "62.1°, Σ3 (77-5)/(-1 -1 11)[1-10] asymmetric tilt boundary", "note": "The grains are distorted even in their middles (an atom's neighbours lie up to 0.22 Å from their places), so the two boundaries interact. ", "r²SCAN": 0.372, "PBEsol": 0.444, "RPBE": 0.296}, {"member": "70.5°, Σ3 (11-1)/(-1-15)[1-10] asymmetric tilt boundary", "note": "Few or none of the search's random starts led straight to this form, so a lower one may well exist. A lower candidate was set aside, since its grains had distorted to their middles or its relaxation hadn't ended. The grains are distorted even in their middles (an atom's neighbours lie up to 0.25 Å from their places), so the two boundaries interact. 72% of the cell's atoms fit neither grain, so this is a wide layer, perhaps of another phase, whose energy needn't be a sharp boundary's and may depend on the cell.", "r²SCAN": 0.434, "PBEsol": 0.522, "RPBE": 0.345}, {"member": "80.0°, Σ3 (55-7)/(-1-13)[1-10] asymmetric tilt boundary", "note": "With all its atoms free, the cleaved cell's thin grains or its second boundary changed, and r²SCAN's work of separation was 1.56 J/m². So the half of it around that boundary was held, which can leave the work a few per cent high. The grains are distorted even in their middles (an atom's neighbours lie up to 0.15 Å from their places), so the two boundaries interact. ", "r²SCAN": 0.374, "PBEsol": 0.449, "RPBE": 0.298}, {"member": "90.0°, Σ3 (112)[1-10] symmetric tilt boundary", "note": "Few or none of the search's random starts led straight to this form, so a lower one may well exist. A lower candidate was set aside, since its grains had distorted to their middles or its relaxation hadn't ended. With all its atoms free, the cleaved cell's thin grains or its second boundary changed, and r²SCAN's work of separation was 1.71 J/m². So the half of it around that boundary was held, which can leave the work a few per cent high. The grains are distorted even in their middles (an atom's neighbours lie up to 0.15 Å from their places), so the two boundaries interact. ", "r²SCAN": 0.365, "PBEsol": 0.437, "RPBE": 0.291}], "agreement": {"margin": 0.02, "all methods": {"on_each_member's_sign": {"agree": 9, "disagree": 0, "too_close_to_tell": 1}, "on_each_pair's_order": {"agree": 39, "disagree": 0, "too_close_to_tell": 6}}, "PBEsol against r²SCAN": {"on_each_member's_sign": {"agree": 9, "disagree": 0, "too_close_to_tell": 1}, "on_each_pair's_order": {"agree": 39, "disagree": 0, "too_close_to_tell": 6}, "mean_difference": 0.0577, "mean_absolute_difference_as_percent_of_the_mean_size": 19.4, "mean_absolute_difference_in_changes_between_members_as_percent_of_their_mean_size": 20.7}, "RPBE against r²SCAN": {"on_each_member's_sign": {"agree": 9, "disagree": 0, "too_close_to_tell": 1}, "on_each_pair's_order": {"agree": 39, "disagree": 0, "too_close_to_tell": 6}, "mean_difference": -0.0605, "mean_absolute_difference_as_percent_of_the_mean_size": 20.4, "mean_absolute_difference_in_changes_between_members_as_percent_of_their_mean_size": 20.7}}}, {"quantity": "the work of separation, in J/m²", "methods_and_checks": ["DFT at 0 K in the DFT code, on the lowest form that a search with potentials found, but for any that was set aside. r²SCAN relaxed it, and PBEsol and RPBE are single points, scaled to their own bulk volumes. The parted faces keep the boundary's repeat, with no larger reconstruction, and may keep part of the boundary. This sort missed its lab check, of clean boundaries in metals. The median of three of our higher-energy boundaries stood for a polycrystal. The energies were measured hot, and ours are at 0 K. Works of separation are unchecked."], "members": [{"member": "0.0°, Σ3 (111)[1-10] symmetric tilt boundary", "r²SCAN": 1.84, "PBEsol": 2.03, "RPBE": 1.11}, {"member": "25.2°, Σ3 (441)/(225)[1-10] asymmetric tilt boundary", "r²SCAN": 1.91, "PBEsol": 2.1, "RPBE": 1.14}, {"member": "29.5°, Σ3 (771)/(113)[1-10] asymmetric tilt boundary", "r²SCAN": 1.89, "PBEsol": 2.08, "RPBE": 1.13}, {"member": "35.3°, Σ3 (110)/(114)[1-10] asymmetric tilt boundary", "r²SCAN": 1.85, "PBEsol": 2.04, "RPBE": 1.1}, {"member": "43.3°, Σ3 (55-1)/(117)[1-10] asymmetric tilt boundary", "note": "Few or none of the search's random starts led straight to this form, so a lower one may well exist.", "r²SCAN": 1.81, "PBEsol": 1.98, "RPBE": 1.06}, {"member": "54.7°, Σ3 (22-1)/(001)[1-10] asymmetric tilt boundary", "r²SCAN": 1.68, "PBEsol": 1.82, "RPBE": 0.98}, {"member": "62.1°, Σ3 (77-5)/(-1 -1 11)[1-10] asymmetric tilt boundary", "note": "The grains are distorted even in their middles (an atom's neighbours lie up to 0.22 Å from their places), so the two boundaries interact. ", "r²SCAN": 1.66, "PBEsol": 1.8, "RPBE": 0.96}, {"member": "70.5°, Σ3 (11-1)/(-1-15)[1-10] asymmetric tilt boundary", "note": "Few or none of the search's random starts led straight to this form, so a lower one may well exist. A lower candidate was set aside, since its grains had distorted to their middles or its relaxation hadn't ended. The grains are distorted even in their middles (an atom's neighbours lie up to 0.25 Å from their places), so the two boundaries interact. 72% of the cell's atoms fit neither grain, so this is a wide layer, perhaps of another phase, whose energy needn't be a sharp boundary's and may depend on the cell.", "r²SCAN": 1.57, "PBEsol": 1.71, "RPBE": 0.88}, {"member": "80.0°, Σ3 (55-7)/(-1-13)[1-10] asymmetric tilt boundary", "note": "With all its atoms free, the cleaved cell's thin grains or its second boundary changed, and r²SCAN's work of separation was 1.56 J/m². So the half of it around that boundary was held, which can leave the work a few per cent high. The grains are distorted even in their middles (an atom's neighbours lie up to 0.15 Å from their places), so the two boundaries interact. ", "r²SCAN": 1.7, "PBEsol": 1.85, "RPBE": 0.98}, {"member": "90.0°, Σ3 (112)[1-10] symmetric tilt boundary", "note": "Few or none of the search's random starts led straight to this form, so a lower one may well exist. A lower candidate was set aside, since its grains had distorted to their middles or its relaxation hadn't ended. With all its atoms free, the cleaved cell's thin grains or its second boundary changed, and r²SCAN's work of separation was 1.71 J/m². So the half of it around that boundary was held, which can leave the work a few per cent high. The grains are distorted even in their middles (an atom's neighbours lie up to 0.15 Å from their places), so the two boundaries interact. ", "r²SCAN": 1.72, "PBEsol": 1.88, "RPBE": 1.0}], "agreement": {"margin": 0.04, "all methods": {"on_each_member's_sign": {"agree": 10, "disagree": 0}, "on_each_pair's_order": {"agree": 31, "disagree": 0, "too_close_to_tell": 14}}, "PBEsol against r²SCAN": {"on_each_member's_sign": {"agree": 10, "disagree": 0}, "on_each_pair's_order": {"agree": 35, "disagree": 0, "too_close_to_tell": 10}, "mean_difference": 0.166, "mean_absolute_difference_as_percent_of_the_mean_size": 9.4, "mean_absolute_difference_in_changes_between_members_as_percent_of_their_mean_size": 19.6}, "RPBE against r²SCAN": {"on_each_member's_sign": {"agree": 10, "disagree": 0}, "on_each_pair's_order": {"agree": 31, "disagree": 0, "too_close_to_tell": 14}, "mean_difference": -0.729, "mean_absolute_difference_as_percent_of_the_mean_size": 41.3, "mean_absolute_difference_in_changes_between_members_as_percent_of_their_mean_size": 24.7}}}, {"quantity": "the excess volume, in Å³/Å²", "methods_and_checks": ["DFT at 0 K in the DFT code, on the lowest form that a search with potentials found, but for any that was set aside. r²SCAN relaxed it, and PBEsol and RPBE are single points, scaled to their own bulk volumes. The parted faces keep the boundary's repeat, with no larger reconstruction, and may keep part of the boundary. This sort missed its lab check, of clean boundaries in metals. The median of three of our higher-energy boundaries stood for a polycrystal. The energies were measured hot, and ours are at 0 K. Works of separation are unchecked."], "members": [{"member": "0.0°, Σ3 (111)[1-10] symmetric tilt boundary", "r²SCAN": 0.01}, {"member": "25.2°, Σ3 (441)/(225)[1-10] asymmetric tilt boundary", "r²SCAN": 0.13}, {"member": "29.5°, Σ3 (771)/(113)[1-10] asymmetric tilt boundary", "r²SCAN": 0.14}, {"member": "35.3°, Σ3 (110)/(114)[1-10] asymmetric tilt boundary", "r²SCAN": 0.16}, {"member": "43.3°, Σ3 (55-1)/(117)[1-10] asymmetric tilt boundary", "note": "Few or none of the search's random starts led straight to this form, so a lower one may well exist.", "r²SCAN": 0.18}, {"member": "54.7°, Σ3 (22-1)/(001)[1-10] asymmetric tilt boundary", "r²SCAN": 0.22}, {"member": "62.1°, Σ3 (77-5)/(-1 -1 11)[1-10] asymmetric tilt boundary", "note": "The grains are distorted even in their middles (an atom's neighbours lie up to 0.22 Å from their places), so the two boundaries interact. ", "r²SCAN": 0.2}, {"member": "70.5°, Σ3 (11-1)/(-1-15)[1-10] asymmetric tilt boundary", "note": "Few or none of the search's random starts led straight to this form, so a lower one may well exist. A lower candidate was set aside, since its grains had distorted to their middles or its relaxation hadn't ended. The grains are distorted even in their middles (an atom's neighbours lie up to 0.25 Å from their places), so the two boundaries interact. 72% of the cell's atoms fit neither grain, so this is a wide layer, perhaps of another phase, whose energy needn't be a sharp boundary's and may depend on the cell.", "r²SCAN": 0.14}, {"member": "80.0°, Σ3 (55-7)/(-1-13)[1-10] asymmetric tilt boundary", "note": "With all its atoms free, the cleaved cell's thin grains or its second boundary changed, and r²SCAN's work of separation was 1.56 J/m². So the half of it around that boundary was held, which can leave the work a few per cent high. The grains are distorted even in their middles (an atom's neighbours lie up to 0.15 Å from their places), so the two boundaries interact. ", "r²SCAN": 0.22}, {"member": "90.0°, Σ3 (112)[1-10] symmetric tilt boundary", "note": "Few or none of the search's random starts led straight to this form, so a lower one may well exist. A lower candidate was set aside, since its grains had distorted to their middles or its relaxation hadn't ended. With all its atoms free, the cleaved cell's thin grains or its second boundary changed, and r²SCAN's work of separation was 1.71 J/m². So the half of it around that boundary was held, which can leave the work a few per cent high. The grains are distorted even in their middles (an atom's neighbours lie up to 0.15 Å from their places), so the two boundaries interact. ", "r²SCAN": 0.14}]}]}